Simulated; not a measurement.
{"formula": "Cu5ZnAl", "space_group": "Cmcm", "property": "orbital make-up of the electronic states", "method": {"name": "r²SCAN, with Löwdin's projections of the states", "program": "our DFT code", "known_error": "In our tests on 61 crystals, our DFT code and VASP agreed within 0.05 eV on a centre and 1 point on a share nine times in ten, but another choice of orbitals often changes a share by 10 to 60% of itself, and typically moves a centre by 0.1 eV, or by 0.3 for an early metal's d and 0.7 for a metal's p."}, "notes": ["Our DFT code projects the states on free atoms' orbitals, made orthogonal by Löwdin's method, and our own script averages over energy, so counts and shares are approximate.", "A shell's centre is the mean energy of the middle 80% of its filled states, over all its element's atoms, and its marks are the means around their 10% and 90% points. Its count includes its share of the bonds, so a formally empty shell has one too.", "In our tests against measurement (in arXiv:1505.05245 and arXiv:2007.11150), r²SCAN put the d states of Zn and Cd 1.6 to 3.2 eV too high.", "Energies are from the Fermi level, and states are counted down to −12 eV, or −17 for Zn 3d and Al 3p. A shell may have gaps between its marks, so its centre is a mean and needn't be a level. Weight in a distant band can pull a mark far out, and the centre too.", "Densities of states are of both spins, and are converged to about 5%, except beside narrow peaks and in dips. Those at the Fermi level are averaged over about 0.1 eV, so beside a steep edge they take in its tail."], "caution": "Some of these results are doubtful; see the notes after them.", "values": {"filled_shells": {"Cu 3d": {"electrons_per_atom": 9.8, "centre_eV": -3.29, "lower_mark_eV": -4.6, "upper_mark_eV": -2.2}, "Zn 3d": {"electrons_per_atom": 10.0, "centre_eV": -7.6, "lower_mark_eV": -7.8, "upper_mark_eV": -7.0}, "Al 3p": {"electrons_per_atom": 3.0, "centre_eV": -3.73, "lower_mark_eV": -7.2, "upper_mark_eV": -0.6}}, "states_at_the_fermi_level_per_eV_per_atom": 0.28, "mean_states_per_eV_per_atom_in_ranges_from_the_fermi_level": {"−1.5 to 0 eV": 0.34, "−0.3 to 0 eV": 0.29, "0 to 0.3 eV": 0.27, "0 to 1.5 eV": 0.24}, "shares_at_the_fermi_level_percent": {"Al 3p": 23, "Cu 3d": 22, "the rest": 54}, "states_at_the_fermi_level_per_eV_per_atom_of_its_element": {"Cu 3d": 0.088, "Zn 3d": 0.008, "Al 3p": 0.45}}, "structure": {"cell": {"a": 7.238, "b": 5.077, "c": 9.74}, "sites": [["Cu", "4c", 0, 0.0971, 0.25], ["Cu", "16h", 0.2189, 0.356, 0.1153], ["Zn", "4c", 0, 0.6301, 0.25], ["Al", "4a", 0, 0, 0]], "relaxed_in": "r²SCAN", "starting_structure": "a calculated one from the Alexandria database"}, "ground_state": {"method": "r²SCAN", "program": "our DFT code", "energy_above_hull_meV_per_atom": 96, "magnetic_order": "none"}, "notes_on_the_results": {"notes": ["Within 1.5 eV of the Fermi level the density of states, per eV and atom and averaged over about 0.1 eV, is highest (0.40) at the lower end of that range. Within 1.5 eV of the Fermi level it is lowest (0.22) at +0.55 eV.", "The rest of the states lies in shells that aren't named, such as most elements' outer s, or in no orbital, as between the atoms. At the Fermi level it is so large that the named shells are a poor description. Most metals' empty p shells aren't projected on, so their neighbours' counts and shares take in part of that weight."]}, "run_times": {"this_property": ["Our DFT code, r²SCAN single point with density of states (14 atoms, 324 k-points, 1,792-point k-mesh for the density of states): 56 s on 16 vCPUs (Intel Xeon)."]}}